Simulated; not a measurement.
{"formula": "CsCuIn2Br8", "space_group": "R-3", "property": "orbital make-up of the electronic states", "method": {"name": "r²SCAN+rVV10, with Löwdin's projections of the states", "program": "our DFT code", "known_error": "In our tests on 61 crystals, our DFT code and VASP agreed within 0.05 eV on a centre and 1 point on a share nine times in ten, but another choice of orbitals often changes a share by 10 to 60% of itself, and typically moves a centre by 0.1 eV, or by 0.3 for an early metal's d and 0.7 for a metal's p."}, "notes": ["Our DFT code projects the states on free atoms' orbitals, made orthogonal by Löwdin's method, and our own script averages over energy, so counts and shares are approximate.", "A shell's centre is the mean energy of the middle 80% of its filled states, over all its element's atoms, and its marks are the means around their 10% and 90% points. Its count includes its share of the bonds, so a formally empty shell has one too.", "Energies are from the valence-band top, and states are counted down to −12 eV, or −17 for Cs 5p, In 5s, In 5p and Br 4p. A shell may have gaps between its marks, so its centre is a mean and needn't be a level. Weight in a distant band can pull a mark far out, and the centre too.", "The shares of the highest filled and the lowest empty state are means over any states that are degenerate with them. Those within 0.3 eV can differ, since a flatter band nearby can outweigh that state.", "The rest of the states lies in shells that aren't named, such as most elements' outer s, or in no orbital, as between the atoms. Most metals' empty p shells aren't projected on, so their neighbours' counts and shares take in part of that weight.", "The empty d shell of Cs isn't projected on, so the other atoms' shares take in part of that weight.", "These states are calculated without spin–orbit coupling, which would split Br 4p, Cs 5p and In 5p.", "The remaining notes are on the crystal's structure and ground state.", "r²SCAN binds monovalent Cu in halides too weakly against divalent Cu and the metal, by 0.3 to 0.5 eV for each Cu atom in our tests against measurement. So it makes the real CuCl, CuBr and CuI unstable, and halides with less Cu too stable.", "r²SCAN+rVV10 puts Cu's and Ag's filled d levels too high, so such a compound's gap is typically 1 to 2 eV too narrow, and can close."], "structure": {"cell": {"a": 6.772, "c": 28.644}, "sites": [["Cs", "3a", 0, 0, 0], ["Cu", "3b", 0, 0, 0.5], ["In", "6c", 0, 0, 0.2443], ["Br", "6c", 0, 0, 0.3326], ["Br", "18f", 0.0259, 0.3321, 0.5533]], "relaxed_in": "r²SCAN+rVV10", "starting_structure": "a calculated one from the Alexandria database"}, "values": {"filled_shells": {"Cs 5p": {"electrons_per_atom": 6.0, "centre_eV": -8.26, "lower_mark_eV": -8.3, "upper_mark_eV": -8.2}, "Cu 3d": {"electrons_per_atom": 9.9, "centre_eV": -0.58, "lower_mark_eV": -2.2, "upper_mark_eV": 0.0}, "In 5s": {"electrons_per_atom": 0.9, "centre_eV": -7.35, "lower_mark_eV": -15.6, "upper_mark_eV": -5.2}, "In 5p": {"electrons_per_atom": 1.5, "centre_eV": null, "lower_mark_eV": null, "upper_mark_eV": -3.0}, "Br 4p": {"electrons_per_atom": 5.4, "centre_eV": -3.11, "lower_mark_eV": -5.1, "upper_mark_eV": -2.0}}, "shares_within_0.3_eV_of_the_valence_band_top_percent": {"Cu 3d": 76, "Br 4p": 20, "In 5p": 1, "In 5s": 1, "the rest": 2}, "shares_within_0.3_eV_of_the_conduction_band_bottom_percent": {"In 5s": 37, "Br 4p": 33, "In 5p": 1, "the rest": 29}, "shares_of_the_highest_filled_state_percent": {"Cu 3d": 74, "Br 4p": 23, "In 5p": 1, "the rest": 2}, "shares_of_the_lowest_empty_state_percent": {"In 5s": 35, "Br 4p": 29, "In 5p": 1, "the rest": 35}}, "ground_state": {"method": "r²SCAN+rVV10", "program": "our DFT code", "energy_above_hull_meV_per_atom": 55, "magnetic_order": "none"}, "notes_on_the_results": {"notes": ["Part of In 5p lies far down, among the s bands, which pull its lower mark down to −15.9 eV, and can pull its centre too, which comes out at −7.26 eV, so neither is given as a value.", "The highest energy at which Cs 5p holds most of the states is −8.17 eV, and the next band begins 1.60 eV above that."]}, "run_times": {"this_property": ["Our DFT code, r²SCAN+rVV10 single point with density of states (12 atoms, 5×5×5 k-mesh, 10×10×10 k-mesh for the density of states): 72 s on 16 vCPUs (Intel Xeon)."]}}